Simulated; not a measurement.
{"formula": "Zr4MnFe3", "space_group": "P4/mmm", "property": "electric field gradients and quadrupole couplings", "method": {"name": "r²SCAN", "program": "dft", "known_error": "In our tests on 74 crystals, none a known magnet or with a U, 83 quadrupole couplings lay typically 10% from the measured ones, but small ones can be far off, and in four salts with nearly degenerate d orbitals Fe's Mössbauer splittings were mostly 1.6 to 3 times too large."}, "notes": ["The gradients are for atoms at rest. Vzz is the tensor's principal value of largest size. A coupling is the size of eQVzz/h, for the isotope's tabulated quadrupole moment Q (Stone, IAEA, INDC(NDS)-0833, 2021). A site's number counts its element's sites in the structure's order.", "The gradients are those of the magnetic state, whose order, uneven filling of the orbitals or slight distortion can give a site a gradient or an asymmetry that the structure's symmetry forbids. Where it makes a site's atoms differ, the largest is given. An NQR line leaves out the hyperfine field of that order, which would split it.", "The remaining notes are on the crystal's structure and ground state.", "r²SCAN puts the magnetic metals Cr, Fe and Co too low in energy beside many of their compounds, so one that has been made can seem unstable, most of all where that element is among its competing phases.", "r²SCAN can give a metal moments that are too large, or that the real one lacks, and can choose the wrong order."], "caution": "Some of these results are doubtful; see the notes after them.", "structure": {"cell": {"a": 3.231, "c": 13.125}, "sites": [["Zr", "2g", 0, 0, 0.1371], ["Zr", "2g", 0, 0, 0.3785], ["Mn", "1c", 0.5, 0.5, 0], ["Fe", "1d", 0.5, 0.5, 0.5], ["Fe", "2h", 0.5, 0.5, 0.2527]], "relaxed_in": "r²SCAN", "starting_structure": "a guess, made by putting other elements into a known structure and scaling its cell"}, "values": {"sites": {"Zr1": {"Vzz_1e21_V_per_m2": 0.04, "asymmetry": 0.0, "isotope": "91Zr", "quadrupole_coupling_size_MHz": 0.172, "highest_NQR_line_MHz": 0.052}, "Zr2": {"Vzz_1e21_V_per_m2": -0.26, "asymmetry": 0.0, "isotope": "91Zr", "quadrupole_coupling_size_MHz": 1.13, "highest_NQR_line_MHz": 0.338}, "Mn": {"Vzz_1e21_V_per_m2": 0.13, "asymmetry": 0.0, "Vzz_axis": "along c", "isotope": "55Mn", "quadrupole_coupling_size_MHz": 1.06, "highest_NQR_line_MHz": 0.319}, "Fe1": {"Vzz_1e21_V_per_m2": null}, "Fe2": {"Vzz_1e21_V_per_m2": null}}}, "ground_state": {"method": "r²SCAN", "program": "dft", "energy_above_hull_meV_per_atom": 120, "magnetic_order": "ferrimagnetic"}, "notes_on_the_results": {"notes": ["In 10²¹ V/m², Vzz comes out as −0.12 (asymmetry 0.00) at Fe1 and +0.06 (asymmetry 0.00) at Fe2. That isn't given as a value, since it changes much with the k-points.", "At Mn, a coarser mesh of k-points changes the gradient by 21%.", "By Löwdin's projections, Mn's d orbitals hold 5.62 electrons, and dxy + dx²−y² − (dxz + dyz)/2 − dz² is −0.01, with z along the axis of Vzz. These counts move charge from anions to cations, so they compare only between sites with like neighbours, and to about 0.03 electron. A positive imbalance makes Vzz more positive, but uneven p orbitals, which aren't counted, often outweigh it.", "At Zr1 and Zr2, a coarser mesh of k-points may change the gradient by up to a quarter, or by 0.04 × 10²¹ V/m² where it is small."]}, "run_times": {"this_property": ["r²SCAN single point with electric field gradients, 2 runs (8 atoms, spin-polarised): 41 s (1,350 k-points) and 73 s (2,888 k-points) on 16 vCPUs (AMD EPYC).", "r²SCAN single point (8 atoms, 768 k-points, spin-polarised): 99 s on 4 vCPUs (AMD EPYC).", "Together these used 37 vCPU-minutes."]}}